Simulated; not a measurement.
{"formula": "YBiNi2O6", "space_group": "R3", "property": "magnetic ordering temperature, exchange couplings and magnons", "method": {"name": "r²SCAN linear response, with a classical Monte Carlo", "program": "The DFT code and UppASD 6.0.2"}, "notes": ["The spins are turned slightly, with all the electrons free to relax, and the energy is mapped on E = −Σ J e·e over pairs of unit vectors, so a positive J favours parallel spins.", "The response leaves out the U with which the crystal was relaxed.", "The Curie–Weiss temperature is much rougher than an ordering temperature, and can have the wrong sign where couplings compete.", "A coupling's neighbours are the number of such pairs that an atom of its first site has, on average.", "With the same couplings, quantum spins S would have mean-field and Curie–Weiss temperatures (S + 1)/S times as large as these classical ones.", "An element's sites are numbered as they come in the structure.", "The values leave out spin–orbit coupling.", "The remaining notes are on the crystal's structure and ground state.", "In our tests on oxides of divalent Mn or Ni, the gap in r²SCAN with a U was mostly too narrow, by up to 1.8 eV.", "r²SCAN+U can choose the wrong magnetic order, or give one to a crystal that really has none."], "values": {"curie_temperature_K": 170, "mean_field_temperature_K": 237, "curie_weiss_temperature_K": -241, "model_keeps_the_order": true, "magnon_bandwidth_meV": 67, "mean_spins_with_what_they_induce_μB": {"Ni1": 1.91, "Ni2": 1.91}, "chief_couplings": [{"pair": "Ni1–Ni2", "distance_Å": 3.89, "neighbours": 3, "spins": "opposed", "J_meV": -7.6}, {"pair": "Ni1–Ni2", "distance_Å": 3.94, "neighbours": 3, "spins": "opposed", "J_meV": -12.9}, {"pair": "Ni2–Ni2", "distance_Å": 5.37, "neighbours": 6, "spins": "parallel", "J_meV": -0.28}, {"pair": "Ni1–Ni1", "distance_Å": 5.7, "neighbours": 6, "spins": "parallel", "J_meV": -0.27}]}, "structure": {"cell": {"a": 5.374, "c": 14.348}, "sites": [["Y", "3a", 0, 0, 0], ["Bi", "3a", 0, 0, 0.4895], ["Ni", "3a", 0, 0, 0.2853], ["Ni", "3a", 0, 0, 0.7881], ["O", "9b", 0.0151, 0.3148, 0.8824], ["O", "9b", 0.0247, 0.6285, 0.0532]], "relaxed_in": "r²SCAN+U (U = 2.4 eV on Ni)", "starting_structure": "a calculated one from the Alexandria database"}, "ground_state": {"method": "r²SCAN+U", "program": "dft", "energy_above_hull_meV_per_atom": 28, "magnetic_order": "ferrimagnetic"}, "notes_on_the_results": {"notes": ["In this calculation it is an insulator.", "All of one atom's couplings add up to: Ni1 +62.3, Ni2 +60.1 meV. In such a sum each counts as positive where it favours this order. The model fades them out between 7 and 14 Å, and each sum is of the faded ones, though the chief couplings are given whole. In the model, parallel spins lie 62 meV per spin above this order, with the structure held.", "In the model this order is stable against every small turn, so no spiral, canting or other order lies lower.", "The magnons are from linear spin-wave theory without anisotropy, and long waves travel at 23 km/s.", "The response is on a k-mesh of 216 points, with a smearing of 0.05 eV.", "For Cr, Mn, Fe and Ni, r²SCAN's couplings are usually too strong (judging by Alaei et al., arXiv:2504.15764). Classical spins order too low, which partly hides that in the temperature.", "The remaining notes are on the crystal's structure and ground state.", "Its opposed Ni moments are equal, as in an antiferromagnet, and it counts as ferrimagnetic only because no symmetry relates their sites."]}, "run_times": {"this_property": ["r²SCAN single point (10 atoms, 5×5×5 k-mesh, spin-polarised, light settings): 10 s on 4 vCPUs (AMD EPYC).", "r²SCAN single point with exchange couplings (10 atoms, 6×6×6 k-mesh, spin-polarised): 6.3 min on 4 vCPUs (Intel Xeon).", "UppASD, classical Heisenberg Monte Carlo temperature scan with the model's ground state and spin waves (2 spins and 188 couplings per cell, supercells of some thousands of spins): 1.8 min on 2 vCPUs (AMD EPYC).", "Together these used 30 vCPU-minutes."]}}